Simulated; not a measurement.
{"formula": "Sr3Lu4O9", "space_group": "R32", "property": "electric field gradients and quadrupole couplings", "method": {"name": "r²SCAN", "program": "dft", "known_error": "In our tests on 74 crystals, 83 quadrupole couplings of various elements lay typically 10% from the measured ones, and within 25% four times in five, though small ones can be far off."}, "notes": ["The gradients are for atoms at rest. Vzz is the tensor's principal value of largest size. A coupling is the size of eQVzz/h, for the isotope's tabulated quadrupole moment Q (Stone, IAEA, INDC(NDS)-0833, 2021). A site's number counts its element's sites in the structure's order.", "Spin–orbit coupling is left out, which can move the gradients at and beside Lu. In our tests it moved some heavy elements' by next to nothing, and Bi's in Bi₂Se₃ by over half.", "The remaining notes are on the crystal's structure and ground state.", "The gap in r²SCAN is typically 20 to 30% too narrow, by our tests."], "caution": "The crystal's structure or ground state is in some doubt; see the notes after the results.", "structure": {"cell": {"a": 5.865, "c": 24.673}, "sites": [["Sr", "3a", 0, 0, 0], ["Sr", "6c", 0, 0, 0.4133], ["Lu", "6c", 0, 0, 0.1558], ["Lu", "6c", 0, 0, 0.2816], ["O", "9d", 0.5832, 0, 0], ["O", "18f", 0.0135, 0.4187, 0.4435]], "relaxed_in": "r²SCAN", "starting_structure": "a calculated one from the Open Quantum Materials Database"}, "values": {"sites": {"Sr1": {"Vzz_1e21_V_per_m2": 12.9, "asymmetry": 0.0, "isotope": "87Sr", "quadrupole_coupling_size_MHz": 95.2, "highest_NQR_line_MHz": 15.9}, "Sr2": {"Vzz_1e21_V_per_m2": 5.53, "asymmetry": 0.0, "isotope": "87Sr", "quadrupole_coupling_size_MHz": 40.8, "highest_NQR_line_MHz": 6.8}, "Lu1": {"Vzz_1e21_V_per_m2": -10.5, "asymmetry": 0.0, "isotope": "175Lu", "quadrupole_coupling_size_MHz": 889, "highest_NQR_line_MHz": 191}, "Lu2": {"Vzz_1e21_V_per_m2": -8.79, "asymmetry": 0.0, "isotope": "175Lu", "quadrupole_coupling_size_MHz": 741, "highest_NQR_line_MHz": 159}, "O1": {"Vzz_1e21_V_per_m2": -1.5, "asymmetry": 0.69, "Vzz_axis": "at 17° to its shortest bond (to Lu)", "isotope": "17O", "quadrupole_coupling_size_MHz": 0.927, "highest_NQR_line_MHz": 0.258}, "O2": {"Vzz_1e21_V_per_m2": -1.45, "asymmetry": 0.58, "Vzz_axis": "towards a neighbouring Lu", "isotope": "17O", "quadrupole_coupling_size_MHz": 0.895, "highest_NQR_line_MHz": 0.254}}}, "ground_state": {"method": "r²SCAN", "program": "dft", "energy_above_hull_meV_per_atom": 68, "magnetic_order": "none"}, "notes_on_the_results": {"notes": ["By Löwdin's projections, O1's p orbital along the axis of Vzz holds 1.68 electrons, and the two across it 1.66 each on average; O2's p orbital along the axis of Vzz holds 1.67 electrons, and the two across it 1.66 each on average. These counts move charge from anions to cations, so they compare only between sites with like neighbours, and to about 0.03 electron. In our tests an imbalance of under 0.2 electron followed the gradient poorly.", "The remaining notes are on the crystal's structure and ground state.", "Another structure of this formula, one built by analogy with a form of Ba₃Lu₄O₉, in space group R3, lies 15 meV per atom below the crystal."]}, "run_times": {"this_property": ["r²SCAN single point with electric field gradients (16 atoms, 196 k-points): 29 s on 4 vCPUs (AMD EPYC).", "r²SCAN single point (16 atoms, 196 k-points): 28 s on 4 vCPUs (AMD EPYC).", "Together these used 3.8 vCPU-minutes."]}}